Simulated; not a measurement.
{"formula": "BaSm2PtO5", "space_group": "P4/mbm", "property": "point defect", "of": {"defect": "N on O's site", "site": ["O", "8k", 0.3603, 0.8603, 0.256]}, "method": {"name": "DD-RSH-CAM supercell at one k-point, with the atoms held where r²SCAN left them after a search in PBEsol, and corrected for its size", "program": "VASP 6.6.1, with our DFT code for the band gap and the permittivities, and pydefect 0.10.1 for the correction", "known_error": "Four deep acceptors' levels were 0.4 to 1.2 eV deeper than measured."}, "notes": ["Each charge's spin was chosen at a k-point that splits degenerate levels, and in PBEsol unless another came close there, so a higher one may be the true one. Only the nearest neighbours are listed, so longer bonds may be left out.", "The remaining notes are on the crystal's structure and ground state.", "Sm is calculated as trivalent, with its 4f electrons held in the core, so their moment and levels are left out. Its PAW file is pslibrary's, regenerated with an added f projector that was set by agreement with VASP.", "Sm's empty 4f level may really lie below the conduction band, and narrow the gap.", "The gap in r²SCAN is usually too narrow, unless a real 4f level lies inside it.", "With spin–orbit coupling a gap in r²SCAN is usually too narrow, so it needn't be nearer the real one than the gap without.", "The ground state's values with spin–orbit coupling are our DFT code's without it, plus the changes that VASP finds in r²SCAN, since our DFT code can't add it with our PAW files that hold 4f electrons in the core."], "caution": "The crystal's structure or ground state is in some doubt; see the notes after the results.", "structure": {"cell": {"a": 6.683, "c": 5.915}, "sites": [["Ba", "2a", 0, 0, 0], ["Sm", "4h", 0.1734, 0.6734, 0.5], ["Pt", "2d", 0, 0.5, 0], ["O", "2b", 0, 0, 0.5], ["O", "8k", 0.3603, 0.8603, 0.256]], "relaxed_in": "r²SCAN", "starting_structure": "a measured one from the Crystallography Open Database"}, "values": {"host_band_gap_eV": 4.85, "stable_charges": [1, 0, -1], "transition_levels": [{"charges": "+1/0", "above_valence_band_eV": 1.53, "below_conduction_band_eV": 3.33}, {"charges": "0/-1", "above_valence_band_eV": 2.13, "below_conduction_band_eV": 2.72}]}, "ground_state": {"method": "r²SCAN", "program": "our DFT code", "energy_above_hull_meV_per_atom": 0, "magnetic_order_without_4f_moments": "none"}, "notes_on_the_results": {"notes": ["Charges from +1 to −1 were calculated, in a supercell of 72 atoms whose images lie 11.1 Å apart. There, at one mean-value k-point, away from Γ, VASP relaxed ten defect structures with PBEsol, and then, with r²SCAN, the best at each charge that the defect held. A relaxation stops, often at its first step in the second functional, once it is predicted to gain under 4 meV more in the first or 8 meV in the second, and that gain is counted. One that runs out of steps may have up to 50 meV left. The size correction (after Kumagai and Oba) uses a static permittivity of 23 to 24 by axis. Of two sites it is on the one that is lowest at a charge of −1, by 1.15 eV in PBEsol. Its other charges were started only there, and on another site its levels may differ.", "VASP then ran DD-RSH-CAM on four of the defect's structures and on the perfect cell, with the atoms held. Those are the states that were stable in r²SCAN or might become so, and the hybrid hasn't tested any other charge. The valence-band top is the perfect cell's highest level, moved by r²SCAN's step from its k-point to the true top, and the gap of 4.9 eV is DD-RSH-CAM's by our DFT code. These values leave out spin–orbit coupling, which narrows the ground state's gap by 0.14 eV. The 4f electrons of Sm are held in the core, so any band edge, level or trapping that they would bring is left out. DD-RSH-CAM's share of exact exchange falls from 100% at short range to 19% at long range, which is the inverse of the crystal's electronic permittivity, and is half way between at 0.3 Å. Where a band edge is made of d levels whose shell isn't full, DD-RSH-CAM's gap can be far too wide: by 1 to 3 eV in the monoxides from MnO to NiO (Liu et al., 2020, J. Phys.: Condens. Matter 32, 015502). In our tests it is 0.7 eV too wide in TiO₂, whose shell is empty, and in LiCoO₂, whose cobalt has no moment, it is 6.5 eV where HSE06 gives 4.2.", "As the Fermi level rises through the gap, the defect's charge goes from +1 to 0, then −1. (+1/0) lies 1.53 eV above the valence-band top and 3.33 eV below the conduction-band bottom. (0/−1) lies 2.13 eV above the valence-band top and 2.72 eV below the conduction-band bottom.", "Counting from the valence-band top, the study from r²SCAN's energies, in HSE06's gap of 3.9 eV, has (+1/0) at 1.07 eV; (0/−1) at 1.64 eV. That puts (+1/0) 2.83 eV and (0/−1) 2.26 eV below HSE06's conduction-band bottom.", "At a charge of −1, it has 1 Pt at 1.98 Å, 3 Sm at 2.23 to 2.55 Å and 2 Ba at 2.92 Å, where O had 1 Pt at 2.01 Å, 3 Sm at 2.28 to 2.55 Å and 2 Ba at 2.99 Å. At a charge of 0, with one unpaired electron and 82% of the atoms' spin on one N and one Pt, it has 1 Pt at 1.91 Å and 3 Sm at 2.32 to 2.62 Å, where O had 1 Pt at 2.01 Å and 3 Sm at 2.28 to 2.55 Å. At a charge of +1, with two unpaired electrons and 83% of the atoms' spin on one N and one Pt, it has 1 Pt at 1.83 Å and 3 Sm at 2.44 to 2.75 Å, where O had 1 Pt at 2.01 Å and 3 Sm at 2.28 to 2.55 Å.", "The remaining notes are on the crystal's structure and ground state.", "The ground state's band edges weren't searched for again with spin–orbit coupling, so its gap with that may be too wide."]}, "run_times": {"this_property": ["Our DFT code, r²SCAN DFPT permittivity and Born charges with their ground state (18 atoms, 36 k-points, 128-point k-mesh for the field's response in a reduced basis): 2.0 min on 16 vCPUs (AMD EPYC).", "Our DFT code, RPA@r²SCAN dielectric matrix at one q-point with its ground state (18 atoms, 2 k-points, 1,102 empty bands, 150 eV screening cutoff): 18 s on 16 vCPUs (AMD EPYC).", "Our DFT code, DD-RSH-CAM single point (18 atoms, 36 k-points): 58 s on 16 vCPUs (AMD EPYC).", "Our DFT code, DD-RSH-CAM's screened stand-in single point with band energies (18 atoms, 36 k-points, bands at 3 k-points): 97 s on 16 vCPUs (AMD EPYC).", "Our DFT code, r²SCAN single point (18 atoms, 36 k-points): 8 s on 4 vCPUs (AMD EPYC).", "Our DFT code, HSE06 single point with band energies (18 atoms, 36 k-points, bands at 3 k-points): 2.1 min on 16 vCPUs (AMD EPYC).", "Our DFT code, r²SCAN single point with band energies (18 atoms, 5×5×5 k-mesh, bands at 4 k-points): 15 s on 4 vCPUs (AMD EPYC).", "Our DFT code, r²SCAN DFPT Γ-point phonons, permittivity and Born charges with their ground state (18 atoms, 36 k-points, 128-point k-mesh for the field's response in a reduced basis): 4.1 min on 16 vCPUs (AMD EPYC).", "pydefect, finite-size charge corrections, 17 runs: 2 to 3 s each on 4 vCPUs, summing to 38 s.", "Its runs, timed or not, include those on the perfect crystal, and the semilocal search for the defect's structures."]}}